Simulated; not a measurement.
{"formula": "C8H14Cl2N2O2Pd", "space_group": "P-1", "property": "relaxed structure and formation energy", "method": {"name": "r²SCAN+rVV10", "program": "dft", "known_error": "On molecular and organic crystals with hydrogen in our tests, none with a Hubbard U, it put 14 formation energies 0.1 eV per atom below their measured enthalpies, and made volumes 5% too small, on average. Its competing phases and elements may have used any of our builds. Put on one zero, their energies agreed within 0.13 meV per atom in nine of ten, but about one magnetic run in fifty ended in another state."}, "notes": ["The hull is built from a list of measured and predicted phases of these elements, in the same method. Most of those were relaxed by a learned potential and then loosely by DFT, which in a few left the potential's cell as it was.", "In our tests the cohesive energies of 22 transition metals missed by 0.4 eV per atom on average, and a compound carries its elements' errors in proportion.", "The formation energy leaves out zero-point energy, which matters with so much hydrogen.", "The cohesive energy is relative to free atoms, and not to free molecules.", "An organic compound can lie far above the hull and still keep, since its bonds change only over high barriers.", "The groups are judged by their atoms' distances, and leave out bonds to metals.", "A label such as N1 counts that element's sites, in the structure's order.", "The formation energy is relative to N₂ molecules, H₂ molecules, fcc Pd (ferromagnetic in r²SCAN+rVV10, unlike the real metal; the moments lower that metal by about 10 meV per Pd atom), graphite, O₂ molecules and Cl₂ molecules.", "Our list of phases has no other structure of this formula, so none was compared.", "In a crystal of molecules, the gap in r²SCAN+rVV10 was typically 35 to 45% narrower than by G₀W₀ in our tests."], "values": {"formation_energy_eV_per_atom": -0.318, "energy_above_hull_meV_per_atom": 217, "cohesive_energy_eV_per_atom": 4.34, "band_gap_eV": 2.68, "gap_is_direct": true, "least_direct_gap_eV": 2.68, "density_g_per_cm3": 2.03, "volume_Å3_per_atom": 9.82, "magnetic_order": "none", "covalent_groups_of_non_metals_per_formula_unit": {"C4H7NO": 2}, "dimensions_of_bonding": 0, "is_polar": false, "nearest_neighbours_Å": {"H–C": 1.09, "N–C": 1.28, "C–O": 1.33, "N–Pd": 2.0, "Pd–Cl": 2.31}, "neighbours": {"N1 and N2": "2 C (1 at 1.28 to 1.29 and 1 at 1.47 Å) (109° apart) and 1 Pd at 2.00 to 2.02 Å", "H1, H2, H3, H4, H5, H6, H7, H8, H9, H10, H11, H12, H13 and H14": "1 C at 1.09 to 1.10 Å", "Pd1 and Pd2": "2 N at 2.00 to 2.02 Å (180° apart) and 2 Cl at 2.31 Å [PdN₂Cl₂ square]", "C1 and C5": "2 H at 1.09 Å (109 to 110° apart), 1 N at 1.47 Å and 1 C at 1.53 Å (N–C–C 103°)", "C2 and C4": "2 H at 1.09 Å (109 to 110° apart), 1 O at 1.47 Å and 1 C at 1.53 Å (O–C–C 104°)", "C3 and C7": "1 N at 1.28 to 1.29 Å, 1 O at 1.33 to 1.34 Å and 1 C at 1.47 Å", "C6 and C8": "3 H at 1.09 to 1.10 Å and 1 C at 1.47 Å", "O1 and O2": "2 C at 1.33 to 1.47 Å (107 to 108° apart)", "Cl1 and Cl2": "1 Pd at 2.31 Å"}, "lowest_mixture_of_other_formulas": [{"formula": "NH4Cl", "space_group": "P-43m", "share_of_atoms": 0.414, "formation_energy_eV_per_atom": -0.706, "structure_is_from": "the Materials Project"}, {"formula": "C", "share_of_atoms": 0.259}, {"formula": "H2O", "space_group": "R-3", "share_of_atoms": 0.207, "formation_energy_eV_per_atom": -1.067, "structure_is_from": "the Materials Project"}, {"formula": "CH4", "space_group": "I-43m", "share_of_atoms": 0.086, "formation_energy_eV_per_atom": -0.258, "structure_is_from": "the Materials Project"}, {"formula": "Pd", "share_of_atoms": 0.035}], "energy_above_that_mixture_meV_per_atom": 217}, "structure": {"cell": {"a": 7.353, "b": 8.4, "c": 9.39, "alpha": 85.25, "beta": 81.33, "gamma": 84.96}, "sites": [["N", "2i", 0.0911, 0.7727, 0.0551], ["N", "2i", 0.3926, 0.2888, 0.5546], ["H", "2i", 0.0241, 0.2667, 0.7266], ["H", "2i", 0.0371, 0.4103, 0.171], ["H", "2i", 0.0884, 0.0568, 0.5829], ["H", "2i", 0.1484, 0.3386, 0.8543], ["H", "2i", 0.1823, 0.5029, 0.2699], ["H", "2i", 0.1697, 0.2952, 0.4372], ["H", "2i", 0.2834, 0.9506, 0.4896], ["H", "2i", 0.369, 0.8609, 0.8582], ["H", "2i", 0.3193, 0.6966, 0.7688], ["H", "2i", 0.3775, 0.1953, 0.3561], ["H", "2i", 0.3693, 0.8526, 0.2145], ["H", "2i", 0.414, 0.1819, 0.8919], ["H", "2i", 0.4764, 0.6536, 0.2097], ["H", "2i", 0.497, 0.6711, 0.88], ["Pd", "1a", 0, 0, 0], ["Pd", "1h", 0.5, 0.5, 0.5], ["C", "2i", 0.0115, 0.3247, 0.8276], ["C", "2i", 0.108, 0.5172, 0.177], ["C", "2i", 0.2268, 0.6847, 0.9926], ["C", "2i", 0.2356, 0.0592, 0.5439], ["C", "2i", 0.2894, 0.2155, 0.4582], ["C", "2i", 0.3623, 0.7317, 0.8679], ["C", "2i", 0.4071, 0.1937, 0.6673], ["C", "2i", 0.4992, 0.2203, 0.7912], ["O", "2i", 0.2457, 0.5331, 0.0472], ["O", "2i", 0.3285, 0.0558, 0.672], ["Cl", "2i", 0.1464, 0.0934, 0.1734], ["Cl", "2i", 0.2053, 0.6257, 0.5279]], "relaxed_in": "r²SCAN+rVV10", "before_relaxation": {"source": "a measured one from the Crystallography Open Database", "space_group": "P-1", "cell": {"a": 7.542, "b": 8.448, "c": 9.669, "alpha": 85, "beta": 81.77, "gamma": 85.27}, "sites": [["N", "2i", 0.0914, 0.7741, 0.0544], ["N", "2i", 0.3925, 0.2893, 0.5493], ["H", "2i", 0.01, 0.273, 0.7403], ["H", "2i", 0.0435, 0.4314, 0.1705], ["H", "2i", 0.0996, 0.0678, 0.5664], ["H", "2i", 0.1232, 0.3421, 0.8458], ["H", "2i", 0.1701, 0.5074, 0.2619], ["H", "2i", 0.178, 0.2921, 0.4418], ["H", "2i", 0.2695, 0.9743, 0.4845], ["H", "2i", 0.3243, 0.8463, 0.8396], ["H", "2i", 0.3503, 0.6673, 0.7991], ["H", "2i", 0.3546, 0.2006, 0.3668], ["H", "2i", 0.4104, 0.8686, 0.2119], ["H", "2i", 0.4108, 0.2159, 0.8634], ["H", "2i", 0.4483, 0.6816, 0.2355], ["H", "2i", 0.4746, 0.7285, 0.8993], ["Pd", "1a", 0, 0, 0], ["Pd", "1h", 0.5, 0.5, 0.5], ["C", "2i", 0.0019, 0.3239, 0.8284], ["C", "2i", 0.114, 0.5225, 0.1758], ["C", "2i", 0.2245, 0.6903, 0.9959], ["C", "2i", 0.23, 0.0659, 0.5397], ["C", "2i", 0.2839, 0.2211, 0.4574], ["C", "2i", 0.3546, 0.7371, 0.873], ["C", "2i", 0.4043, 0.1951, 0.6567], ["C", "2i", 0.4972, 0.2171, 0.7788], ["O", "2i", 0.25, 0.5411, 0.0519], ["O", "2i", 0.3222, 0.0592, 0.6632], ["Cl", "2i", 0.1532, 0.0934, 0.1602], ["Cl", "2i", 0.2159, 0.6248, 0.5335]]}}, "measured": ["Measured at 223 K: a = 7.542 Å, b = 8.448 Å, c = 9.669 Å, α = 85.00°, β = 81.77° and γ = 85.27° (Gossage et al., Dalton Transactions, 2008; COD 7004003). The relaxed volume is 6.0% smaller. In the measured cell, the relaxed fractional coordinates put every atom but H within 0.14 Å of its measured place, and every H within 0.54 Å. A measured place of H is often rough, above all where it was found with X-rays, which hardly see H and put it too near the atom that it is bonded to."], "notes_on_the_results": {"notes": ["DFT reaches this structure both by itself and after a learned potential has taken the relaxation's first steps. No distortion of lower symmetry was looked for, except any that an order of spins or orbitals brings, so the crystal may be unstable against one.", "Its volume ends 6% smaller than in the measured structure from which it began. The calculation leaves out thermal and zero-point expansion.", "The strongest bonds, judged by their lengths, form separate PdC₈O₂N₂H₁₄Cl₂ groups, and the shortest contact between those is H–H at 2.25 Å. Between atoms other than H it is C–O at 3.17 Å.", "No moments survive from a start with parallel spins.", "The band gap is direct, at the zone-boundary point k = (0, 0.5, 0.5). The valence bands are as high at the zone-boundary point k = (0.5, 0, 0.5), to within 0.01 eV. Here k is in the reciprocal axes of the conventional cell."]}, "run_times": {"relaxation_and_ground_state": ["The learned potential PET-MAD, first guess at the structure, which DFT may not use (58 atoms): 46 s on 4 vCPUs (AMD EPYC).", "r²SCAN+rVV10 single point, 2 runs (58 atoms, 3×3×3 k-mesh, spin-polarised): 12 to 14 s each on 16 vCPUs (AMD EPYC).", "r²SCAN+rVV10 relaxation, 4 runs (58 atoms): from 15 s (12 k-points, 5 steps) to 77 s (3×3×3 k-mesh, 15 steps) on 16 vCPUs, summing to 2.3 min.", "r²SCAN+rVV10 single point with band energies, 2 runs (58 atoms, 3×3×3 k-mesh): 20 s (bands at 22 k-points) and 26 s (bands at 90 k-points) on 16 vCPUs (AMD EPYC).", "Together these used 59 vCPU-minutes."]}}